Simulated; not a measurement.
{"material": "amorphous Sb₄₅Ge₆Se₄₉", "nominal_atomic_percent": {"Ge": 6.0, "Sb": 45.0, "Se": 49.0}, "how_its_cells_were_made": "A learned potential (a NEP) cooled 6 melts of about 100 atoms (starting temperature 1200 K) at 0.7 K/ps, under 0.3 GPa, and another, PET-MAD, annealed them. VASP, in r²SCAN+rVV10 without spin, then relaxed each glass's atoms and volume at 0 K. The melts were cooled under a load, which was chosen to bring six trial glasses near their measured densities. So fast a quench leaves more disorder than a real glass has, and the composition may really crystallise or unmix.", "cell": "Number 3 of 6. One cell's values scatter about the glass's.", "atoms_in_the_cell": {"Ge": 6, "Sb": 44, "Se": 48}, "structure": {"method": "A learned potential's quench, last relaxed in r²SCAN+rVV10 by our DFT code.", "cubic_cell_side_angstrom": 14.385, "positions_angstrom": {"Ge": [[5.2, 5.74, 3.89], [10.72, 1.81, 3.84], [13.76, 4.91, 12.79], [11.41, 11.18, 5.63], [13.17, 10.69, 12.32], [0.63, 6.25, 7.0]], "Sb": [[0.62, 2.88, 4.39], [6.48, 5.27, 7.57], [11.06, 7.8, 3.78], [13.98, 7.63, 4.52], [5.19, 1.4, 11.9], [0.88, 1.01, 12.28], [8.8, 11.61, 2.43], [5.98, 12.52, 14.07], [3.91, 0.06, 3.78], [11.51, 4.24, 10.18], [1.1, 7.79, 9.37], [13.19, 13.24, 4.93], [14.06, 7.08, 0.01], [4.74, 10.59, 4.0], [8.85, 10.95, 7.77], [6.98, 0.53, 8.18], [2.04, 11.07, 6.69], [8.84, 4.5, 2.82], [3.97, 13.1, 7.66], [2.51, 6.7, 14.3], [10.62, 7.59, 12.35], [3.67, 6.2, 8.59], [12.01, 7.79, 7.92], [2.77, 1.51, 1.45], [2.33, 11.18, 12.92], [3.0, 8.47, 2.21], [7.85, 12.73, 9.88], [12.73, 2.02, 0.82], [3.38, 5.1, 11.28], [11.75, 13.9, 11.11], [5.04, 2.99, 6.75], [9.62, 1.71, 8.27], [0.52, 0.94, 8.08], [6.98, 1.64, 1.07], [9.39, 10.0, 11.29], [5.26, 9.22, 9.04], [6.04, 5.43, 12.33], [5.09, 11.9, 10.06], [2.21, 4.54, 2.53], [5.56, 8.32, 11.79], [6.85, 8.58, 0.66], [6.69, 3.35, 10.33], [6.97, 13.92, 5.42], [2.7, 8.39, 12.02]], "Se": [[9.29, 12.97, 4.71], [12.81, 5.33, 6.96], [7.73, 9.31, 3.12], [2.26, 1.23, 5.54], [5.0, 2.86, 14.1], [11.93, 1.06, 5.73], [2.89, 6.38, 4.31], [0.9, 3.25, 13.7], [11.4, 4.03, 3.28], [13.82, 12.35, 10.74], [13.47, 9.48, 6.4], [9.09, 2.38, 10.81], [10.05, 7.84, 6.13], [10.99, 10.39, 9.23], [7.7, 0.14, 13.48], [11.01, 11.23, 13.08], [0.16, 10.81, 14.25], [7.82, 8.77, 8.8], [0.62, 9.38, 2.91], [14.0, 12.99, 7.39], [7.93, 10.82, 13.95], [10.69, 13.77, 8.6], [13.42, 8.48, 11.51], [8.92, 7.14, 0.03], [2.83, 14.17, 13.95], [2.03, 10.19, 9.2], [6.29, 12.89, 2.27], [8.8, 3.35, 0.49], [2.6, 12.24, 3.82], [5.12, 3.37, 4.16], [2.28, 14.1, 9.49], [13.24, 1.53, 10.19], [2.22, 4.37, 7.39], [6.67, 6.75, 5.41], [3.77, 10.56, 0.56], [11.46, 10.33, 3.26], [14.16, 5.48, 2.2], [3.22, 2.59, 10.59], [14.07, 5.14, 10.46], [8.45, 2.34, 4.32], [6.06, 11.6, 6.14], [13.3, 14.34, 13.77], [3.68, 9.13, 5.89], [0.24, 1.07, 2.51], [5.7, 6.0, 1.65], [11.54, 4.03, 12.8], [11.05, 0.34, 2.02], [9.94, 6.35, 10.13]]}}, "density": {"method": "The volume that VASP's r²SCAN+rVV10 gave after the learned potential's quench.", "known_error": "It was about 4% under the measured density in 32 chalcogenide glasses and films.", "g_per_cm3": 5.35}, "thermal_conductivity": {"method": "Calculated by the harmonic theory of Allen and Feldman, in r²SCAN+rVV10 without spin, by our plane-wave PAW DFT code. That relaxed the cell's atoms again at its volume, to 0.003 eV/Å, and found its force constants by perturbation theory, at 300 eV and Γ. They were interpolated to 4×4×4 wavevectors. The long-ranged forces of the Born charges are left out in this cell, where the filled and empty levels at that k-point, which may be a defect's, lie within 0.5 eV, and the levels there are smeared by 0.05 eV. A mode's diffusivity sums its couplings to the others by the heat flux, and we gave that sum's delta function a Gaussian's standard deviation of 0.34 meV, which is four spacings of the lower half of the modes. The modes have Bose–Einstein statistics, and the structure is frozen at every temperature. Anharmonicity, the long free paths of sound waves, any electrons' heat and a film's interfaces are left out.", "known_error": "It usually reads low, and it failed its check on changes. For about 35 chalcogenide glasses and films at room temperature, it gave a median of about 0.75 of the measured value, and 0.6 to 1.15 for eight in ten. Most bulk selenides read about 0.7, as did Ge₂Sb₂Te₅, the best-measured film, while one laboratory's films and two Te-rich glasses mostly read high. It followed the changes among bulk Ge–Ga–Se glasses, but among like tellurides it did worse than assuming none. Other temperatures are unchecked, and many such glasses soften or crystallise below 600 K.", "at_300_k_w_per_m_k": 0.164, "along_x_y_and_z_at_300_k_w_per_m_k": [0.17, 0.16, 0.163], "by_temperature_w_per_m_k": {"100 K": 0.151, "150 K": 0.159, "200 K": 0.162, "250 K": 0.164, "300 K": 0.164, "400 K": 0.165, "500 K": 0.166, "600 K": 0.166}}, "run_times": ["r²SCAN+rVV10 relaxation, perturbation theory and Allen–Feldman sums in our DFT code (98 atoms): 1,006 s on 16 vCPUs (AMD EPYC)."]}